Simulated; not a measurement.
{"formula": "GdPt2", "space_group": "Fd-3m", "property": "magnetic ground state among collinear orders", "method": {"name": "r²SCAN", "program": "dft", "known_error": "On compounds whose moments are Gd's in our tests, it told rightly whether a magnet has a net moment or is an antiferromagnet in 74 of 88, and gave a net moment to 14 of the 68 antiferromagnets. Its competing phases and elements may have used one too. Put on one zero, their energies agreed within 0.13 meV per atom in nine of ten, but about one magnetic run in fifty ended in another state."}, "notes": ["The moments are spins alone, and a site's is that within a sphere whose radius is about 0.4 of its atom's shortest bond.", "The values with spin–orbit coupling rest on a further run, with no atom moved and the spins started along c. All the others leave it out.", "The polarisation is averaged over about 0.1 eV.", "A real form can lie above another if it is made at high pressure or temperature. DFT can also misrank two forms, as r²SCAN puts rutile above anatase, and hcp Co above bcc.", "r²SCAN can choose the wrong magnetic order in a metal."], "caution": "Some of these results are doubtful; see the notes after them.", "structure": {"origin_choice": 2, "cell": {"a": 7.676}, "sites": [["Gd", "8a", 0.125, 0.125, 0.125], ["Pt", "16d", 0.5, 0.5, 0.5]], "relaxed_in": "r²SCAN", "starting_structure": "a measured one from the Crystallography Open Database"}, "values": {"magnetic_order": "ferromagnetic", "kind_of_order_is_decided_in_this_method": false, "net_moment_μB_per_formula_unit": 7.14, "magnetisation_T": 1.47, "site_moments_μB": {"Gd": 7.11, "Pt": -0.06}, "spin_polarisation_at_fermi_level_percent": 15, "with_spin_orbit": {"sizes_of_spin_moments_μB": {"Gd": 7.08}, "net_spin_moment_μB_per_formula_unit": 7.13}, "without_it_on_the_same_k_points": {"sizes_of_spin_moments_μB": {"Gd": 7.11}, "net_spin_moment_μB_per_formula_unit": 7.18}, "list_of_orders": [{"order": "parallel spins", "energy_meV_per_magnetic_atom": 0}, {"order": "spins opposed in 3/4 of the Gd–Gd pairs at 3.32 Å", "energy_meV_per_magnetic_atom": 4.1}, {"order": "spins opposed in 1/4 of the Gd–Gd pairs at 3.32 Å", "energy_meV_per_magnetic_atom": 5.4}, {"order": "spins opposed in half of the Gd–Gd pairs at 3.32 Å", "energy_meV_per_magnetic_atom": 7.1}, {"order": "spins opposed in all of the Gd–Gd pairs at 3.32 Å", "energy_meV_per_magnetic_atom": 15.3}]}, "measured": ["The measured net moment is about 7 μB per formula unit, by magnetic measurements (Tari et al., Journal of the Less-Common Metals, 1981).", "A measured moment includes the orbital part, which a calculation without spin–orbit coupling leaves out.", "Measured: net moment 2.33 μB/atom (roughly, by magnetic measurements).", "Measured: saturation moment per atom 2.26 μB."], "ground_state": {"method": "r²SCAN", "program": "dft", "energy_above_hull_meV_per_atom": 17}, "notes_on_the_results": {"notes": ["By their coarse meshes of k-points, the list's energies can be several meV off.", "The crystal lies 17 meV per atom above another structure of this formula, one from our own calculations in space group Cmcm.", "The magnetic order is undecided, since the lowest states are too close to rank with confidence. One of them has opposed spins and no net moment, and the values are for another.", "This is the lowest state found from five collinear starts. The list's distances and energies, per Gd, are from rougher runs with fewer k-points, on the structure relaxed from parallel spins. With the full k-points, and relaxed only where that promised a gain, the best other state lies 1.3 meV per Gd higher."]}}